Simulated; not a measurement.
{"subject": "Segregation of Cl in place of Si to the coincidence interface of B20 CoSi(001) with N-terminated TiN(111)", "series": ["Guests in place of Si at the coincidence interface of B20 CoSi(001) with N-terminated TiN(111), in which the guest changes", "Cl in place of Si at the interfaces of CoSi (B20), in which the other material or the faces that meet changes"], "method": "Plane-wave PAW r²SCAN, at a cutoff of 510 eV, with no spin–orbit coupling, zero-point energy or entropy. The periodic cell has 249 sites and one guest for every 1.15 nm² of the interface, 8.8 Å from its images. Its size is fixed, and its second interface, whose atoms are held, is 13.5 Å away across the CoSi. The learned potential PET-MAD proposed forms at the interface from 81 starts. r²SCAN relaxed 10 of those forms, mostly the likeliest to be lowest. The perfect crystal, in a cell of 128 sites, was searched likewise. Throughout, the perfect crystal included, the guest replaces one Si atom. It may prefer another sort of site, which isn't compared here. A guest beside a vacancy wasn't tried, and a large one may lie lower there. Nor was it tried on the sites of the TiN or inside that, where it may lie lower. Relaxations ran to 0.015 eV/Å, looser than the program's default, on 3 k-points with a Gaussian smearing of 0.25 eV. Each energy is a single point on 24 k-points, at a smearing of 0.15 eV, with a search for lower electronic states, extrapolated to no smearing. In those the program solves a few k-points and interpolates to the rest, which isn't its default, and the search's trials take a coarser mesh. The other cells' meshes are about as dense. The other methods are such single points on r²SCAN's lowest structures, scaled to their own volume of CoSi: PBEsol (480 eV, lengths × 1.0007) and RPBE (480 eV, lengths × 1.0174). Neighbours are an element's atoms up to 1.25 times as far as its nearest. A segregation energy is a form's energy less that of the guest's lowest form in the perfect crystal, so a negative one means that the interface binds it. Whether the guest would dissolve or precipitate isn't tested.", "known_errors": "In our tests on 6 cases at interfaces, twice the area moved the lowest segregation energy by 0.04 eV on average (8% of the mean size, and at most 0.11 eV), and the change in the work of separation by 0.07 eV on average (8% of the mean size, and at most 0.18 eV). Harder searches on other potentials found a form over 0.05 eV lower, in the bulk or at the interface, in none of 20 random cases, and on the faces in 4 of 20. None of those tests had a compound wire or SiO2. ", "lab_check": "Too few measurements could be compared to pass or fail our segregation energies at interfaces. Against the only one, a loosely measured enthalpy at Al's interface with Al₂O₃, r²SCAN bound the guest too weakly, by 57% of the measured size.", "clean_interface": {"method": "r²SCAN", "surface_cells_of_wire_and_partner": [6, 15], "angle_between_their_shortest_lattice_vectors_deg": 0.0, "wire_strain_percent": 0, "partner_principal_strains_percent": [1.5, -2.4], "wire_thickness_A": 13.5, "partner_thickness_A": 8.8, "wire_atoms_in_a_full_layer": 24, "wire_atoms_added_at_the_interface": 0, "wires_outer_layers": [{"atoms": 24, "spacing_from_the_partners_first_layer_A": 2.03}], "pairs_across_the_interface": {"Co-N": {"shortest_A": 1.83, "within_2.36_A": {"pairs_per_nm2": 7.8, "mean_A": 1.98}}, "Co-Ti": {"shortest_A": 2.67, "within_3.43_A": {"pairs_per_nm2": 9.5, "mean_A": 3.05}}, "Si-N": {"shortest_A": 1.73, "within_2.18_A": {"pairs_per_nm2": 6.9, "mean_A": 1.8}}, "Si-Ti": {"shortest_A": 2.82, "within_3.25_A": {"pairs_per_nm2": 9.5, "mean_A": 3.06}}}, "work_of_separation_J_m2": 1.67, "work_of_adhesion_against_a_perfect_face_J_m2": 1.67, "work_of_parting_one_layer_within_the_wire_J_m2": 3.31, "doubts": ["Some of these results are doubtful; see the notes after them."], "found_by": "learned potentials' searches over translations and the number of the wire's formula units, with the lowest forms relaxed in r²SCAN. The orientation and termination were chosen, and the interface was kept sharp.", "notes_on_the_results": {"doubts": ["It has an electronic state 0.53 eV a cell below the one in which it was relaxed."]}}, "doubts": ["Some of these results are doubtful; see the notes after them."], "in_the_perfect_crystal": [{"form": "in place of Si", "r²SCAN": {"site_without_the_guest": {"neighbours": "7 Co at a mean 2.35 Å and 6 Si at a mean 2.71 Å", "Voronoi_volume_A3": 10.6}, "guest_to_neighbours_A": {"Co": [2.16, 2.16, 2.16, 2.56, 2.56, 2.56, 2.68], "Si": [2.73, 2.73, 2.73, 2.9, 2.9, 2.9]}, "guest_Voronoi_volume_A3": 11.2, "largest_move_of_the_host_A": 0.11, "guest_Bader_charge_e": -0.56}}], "at_the_interface": [{"form": "in place of Si, 0.8 Å from the plane", "such_places_per_nm2": 0.87, "r²SCAN": {"site_without_the_guest": {"neighbours": "1 N at a mean 1.83 Å, 5 Co at a mean 2.45 Å and 3 Si at a mean 2.71 Å", "Voronoi_volume_A3": 10.8}, "guest_off_that_site_A": 0.38, "guest_to_neighbours_A": {"Co": [2.24, 2.24, 2.29, 2.46, 2.69], "N": [2.49, 2.69, 2.95], "Si": [2.71, 2.74, 2.78], "Ti": [2.94]}, "guest_Voronoi_volume_A3": 12.2, "largest_move_of_the_host_A": 0.32, "guest_Bader_charge_e": -0.54, "segregation_energy_eV": -2.49}}, {"form": "in place of Si, 1.8 Å from the plane", "such_places_per_nm2": 0.87, "r²SCAN": {"site_without_the_guest": {"neighbours": "6 Co at a mean 2.37 Å, 5 Si at a mean 2.66 Å and 3 N at a mean 3.10 Å", "Voronoi_volume_A3": 11.4}, "guest_off_that_site_A": 0.53, "guest_to_neighbours_A": {"Co": [2.13, 2.26, 2.4, 2.59], "N": [2.66, 2.75, 3.04], "Si": [2.7, 2.71, 2.93, 2.99, 3.1]}, "guest_Voronoi_volume_A3": 12.6, "largest_move_of_the_host_A": 0.31, "guest_Bader_charge_e": -0.57, "segregation_energy_eV": -2.13}}, {"form": "in place of Si, 1.2 Å from the plane", "such_places_per_nm2": 0.87, "r²SCAN": {"site_without_the_guest": {"neighbours": "1 N at a mean 1.83 Å and 5 Co at a mean 2.42 Å", "Voronoi_volume_A3": 11.5}, "guest_off_that_site_A": 1.05, "guest_to_neighbours_A": {"Co": [2.2, 2.2, 2.42], "Si": [2.26], "N": [2.61, 2.91, 3.0]}, "guest_Voronoi_volume_A3": 13.8, "largest_move_of_the_host_A": 0.46, "guest_Bader_charge_e": -0.72, "segregation_energy_eV": -2.08}}, {"form": "in place of Si, 1.3 Å from the plane", "such_places_per_nm2": 0.87, "r²SCAN": {"site_without_the_guest": {"neighbours": "6 Co at a mean 2.32 Å, 5 Si at a mean 2.71 Å and 3 N at a mean 3.19 Å", "Voronoi_volume_A3": 11.3}, "guest_off_that_site_A": 0.71, "guest_to_neighbours_A": {"Co": [2.19, 2.21, 2.21, 2.28], "Si": [2.52, 2.9, 3.03, 3.11, 3.14], "N": [2.62, 2.86, 2.92]}, "guest_Voronoi_volume_A3": 12.4, "largest_move_of_the_host_A": 0.29, "guest_Bader_charge_e": -0.6, "segregation_energy_eV": -2.06}}, {"form": "in place of Si, 1.8 Å from the plane", "such_places_per_nm2": 0.87, "r²SCAN": {"site_without_the_guest": {"neighbours": "6 Co at a mean 2.32 Å, 5 Si at a mean 2.69 Å and 3 N at a mean 3.18 Å", "Voronoi_volume_A3": 11.2}, "guest_off_that_site_A": 0.44, "guest_to_neighbours_A": {"Co": [2.15, 2.19, 2.27], "Si": [2.62, 2.88, 2.89, 3.03, 3.1], "N": [2.7, 2.95, 2.99]}, "guest_Voronoi_volume_A3": 12.6, "largest_move_of_the_host_A": 0.48, "guest_Bader_charge_e": -0.57, "segregation_energy_eV": -1.98}}, {"form": "in place of Si, 1.3 Å from the plane (the roomiest site)", "such_places_per_nm2": 0.87, "r²SCAN": {"site_without_the_guest": {"neighbours": "1 N at a mean 1.80 Å and 5 Co at a mean 2.46 Å", "Voronoi_volume_A3": 11.7}, "guest_off_that_site_A": 0.64, "guest_to_neighbours_A": {"Co": [2.2, 2.24, 2.58, 2.73], "N": [2.52, 2.97], "Si": [2.68, 2.93, 3.09, 3.09, 3.1]}, "guest_Voronoi_volume_A3": 13.6, "largest_move_of_the_host_A": 0.39, "guest_Bader_charge_e": -0.57, "segregation_energy_eV": -1.96}}, {"form": "in place of Si, 1.2 Å from the plane (the tightest site)", "such_places_per_nm2": 0.87, "r²SCAN": {"site_without_the_guest": {"neighbours": "1 N at a mean 1.81 Å and 5 Co at a mean 2.34 Å", "Voronoi_volume_A3": 10.5}, "guest_off_that_site_A": 0.68, "guest_to_neighbours_A": {"Co": [2.12, 2.13, 2.22, 2.59], "Si": [2.32, 2.81, 2.86], "N": [2.54, 2.67, 3.17]}, "guest_Voronoi_volume_A3": 11.7, "largest_move_of_the_host_A": 0.35, "guest_Bader_charge_e": -0.68, "segregation_energy_eV": -1.58}}], "lowest_form": {"segregation_energy_eV": {"r²SCAN": -2.49, "PBEsol": -1.35, "RPBE": -1.84}, "agreement": "The methods agree on the sign. In r²SCAN, PBEsol and RPBE the interface binds the guest. They span 1.14 eV, or 46% of the largest."}, "cohesion": {"method": "The cell is parted between its two materials by 13 Å of vacuum, with a dipole correction, and relaxed. The change in the work of separation is the guest's energy on the faces less that in its lowest form at the interface (Rice and Wang's measure), so a positive one strengthens it and a negative one embrittles it. This is ideal brittle parting, with no plasticity, and it matters only as far as the guest gathers there. r²SCAN relaxed 5 forms on the faces, all but one from the potential. The two materials stay joined at the cell's second interface.", "lab_check": "This sort missed its lab check, of the sign of a guest's effect on adhesion. With the guest in the lowest form that counted on either face, r²SCAN (in some cases r²SCAN+rVV10) had the right sign in 12 of 13 cases where it lowers a measured adhesion, and in 6 of 11 where it raises one (3 of 11 before we found values on oxides' faces unsound, and stopped counting them). With the guest kept on the wire's face those were 9 of 13 and 9 of 11. Most of the measurements are loose, and a bare face can be far more reactive than a real one.", "doubts": ["Some of these results are doubtful; see the notes after them."], "with_the_guest_on_the_face_of_the_wire": {"form": "in place of Si, 1.1 Å beyond the outermost plane of the face of CoSi", "r²SCAN": {"site_without_the_guest": {"neighbours": "5 Co at a mean 2.35 Å and 3 Si at a mean 2.66 Å"}, "guest_off_that_site_A": 1.49, "guest_to_neighbours_A": {"Co": [2.29, 2.38, 2.52]}, "largest_move_of_the_host_A": 0.09, "guest_Bader_charge_e": -0.57, "change_in_work_function_eV": 0.07, "segregation_energy_eV": -5.32}, "change_in_work_of_separation_eV_per_guest": {"r²SCAN": -2.83, "PBEsol": -3.09, "RPBE": -2.89}, "at_this_coverage": {"r²SCAN": {"J_m2": -0.39, "percent_of_the_clean_work": -23.6}}, "agreement": "The methods agree on the sign. In r²SCAN, PBEsol and RPBE it lowers the work of separation of the interface. They span 0.26 eV, or 8% of the largest."}, "with_the_guest_on_the_face_of_the_other_material": {"form": "on an atom of Ti that has come out through the N layer of the face of TiN, with one Si site left empty on the other face", "r²SCAN": {"site_without_the_guest": {"neighbours": "5 Co at a mean 2.35 Å and 3 Si at a mean 2.66 Å"}, "guest_to_neighbours_A": {"Ti": [2.2]}, "largest_move_of_the_host_A": 1.62, "guest_Bader_charge_e": -0.56, "change_in_work_function_eV": 0.07, "segregation_energy_eV": -4.59}, "change_in_work_of_separation_eV_per_guest": {"r²SCAN": -2.1, "PBEsol": -1.56, "RPBE": -2.32}, "at_this_coverage": {"r²SCAN": {"J_m2": -0.29, "percent_of_the_clean_work": -17.5}}, "agreement": "The methods agree on the sign. In r²SCAN, PBEsol and RPBE it lowers the work of this parting, which isn't the easiest. They span 0.76 eV, or 33% of the largest."}, "notes_on_the_results": {"doubts": ["In r²SCAN and RPBE, on the faces, the cell without the guest is magnetic, which may be an artefact."]}}, "structure": {"about": "The lowest form at the interface, relaxed in r²SCAN, in Å, from the guest outwards. The interface is normal to z.", "cell": [[8.764, 0.0, 0.0], [-4.382, 13.147, 0.0], [0.747, -0.185, 22.295]], "atoms": "Cl 0.00 0.00 0.00; Co -2.03 -0.11 -0.92; Co 0.25 0.87 -2.05; Co 0.92 2.09 0.10; Co 1.25 -2.11 0.22; N -0.92 -1.00 2.09; N 0.61 1.70 1.99; Co 2.56 -0.05 -0.83; Si -1.28 -2.26 -0.79; Si -1.16 2.35 -0.79; Si 1.14 -1.36 -2.15; Ti 0.57 -0.08 2.88; N 2.01 -1.06 1.89; Co -1.06 -1.33 -3.00; N -2.36 1.67 1.90; Si -1.93 0.86 -2.92; Co -3.14 1.95 0.12; Ti -2.32 -0.05 2.91; Si 3.27 1.95 0.21; Si 1.15 3.09 -1.96; Si 2.48 0.90 -2.87; Ti -0.88 2.52 2.93; Co 0.17 -3.44 -1.99; Si 3.31 -2.16 -0.73; Co -3.25 -2.39 0.31; Ti -0.91 -2.68 2.89; Si -4.05 -0.18 0.15; N 0.53 -3.62 1.75; Si -3.33 -1.39 -2.13; Si 0.25 0.03 -4.27; N 3.47 1.62 1.96; N -3.82 -0.98 1.76; Si -0.06 4.31 0.28; Si 0.32 -4.35 0.14; N -0.87 0.78 4.21; Ti 2.03 2.59 2.91; Co -1.05 3.12 -2.95; Ti 2.07 -2.75 2.80; Ti 3.44 -0.14 2.94; N 0.60 -1.91 4.18; N -2.37 -3.57 1.82; Co 3.34 -1.30 -2.99; Co -4.17 0.89 -2.04; N -0.81 4.27 1.90; N 2.04 0.74 4.23; Co 1.11 2.19 -4.16; Co 2.34 4.27 -0.16; Co 1.10 -2.23 -4.25; Co -2.00 -4.47 -0.65; Co -2.08 4.40 -0.89; Si -3.40 3.02 -2.02; Si -1.98 -3.59 -2.89; Co 2.33 -4.36 -0.94; N 2.11 4.29 1.95; N -2.37 -1.87 4.20; Si 2.44 -3.53 -2.96; Ti -3.77 2.51 2.89; N 0.60 3.41 4.26; Co -2.00 -0.02 -5.12; N 3.56 -3.77 1.83; Ti -0.88 -0.98 5.39; Co 0.18 5.24 -1.96; Co 2.38 -0.01 -5.11; Si -1.13 2.23 -5.06; Si -1.14 -2.19 -5.10; Ti 0.60 1.65 5.43; N -3.82 0.76 4.21; Co -3.28 2.20 -4.18; N 3.49 -1.90 4.16; Si -4.05 4.09 0.26; Co -3.28 -2.24 -4.25; Ti 2.04 -1.03 5.43; N -2.33 3.39 4.23; Si -4.13 0.04 -4.27; Ti 0.64 5.21 2.90; N -3.82 4.30 1.97; Si 0.22 -4.37 -4.27; Si 4.26 -4.37 0.27; Si 0.25 4.43 -4.21; Co 4.59 -3.51 -2.03; Ti 0.61 -5.41 2.86; Ti -2.37 1.64 5.44; Si 0.98 -5.77 -2.02; N -0.88 -4.51 4.17; Si -1.97 5.27 -2.90; Si 2.39 5.24 -2.69; Ti -2.30 5.16 2.93; Ti 4.96 -2.73 2.91; Si 3.24 2.24 -5.05; Ti -2.33 -5.28 2.82; Si 3.24 -2.18 -5.11; Co 0.18 0.89 -6.38; N 2.03 -4.51 4.19; Co -1.09 -5.68 -2.94; Ti 0.58 -3.62 5.36; Co 1.22 -6.49 0.27; Si -1.19 -6.52 0.09; N 0.61 -0.11 6.61; Si 1.05 -1.35 -6.45; Ti -3.81 -0.99 5.39; N -0.88 -6.35 1.88; Ti 3.51 1.64 5.46; N 2.07 -6.31 1.95; Ti -2.33 -3.64 5.40; Co -5.47 3.15 -2.95; Ti -0.86 4.25 5.48; Co -2.03 4.38 -5.09; N -2.35 -0.14 6.61; Co -2.01 -4.42 -5.14; Co -4.37 5.33 -1.67; Ti 3.51 -5.41 3.00; Co 2.36 4.38 -5.10; Si 1.05 3.04 -6.40; Co 2.36 -4.41 -5.14; N -0.87 2.53 6.66; N -0.86 -2.75 6.58; Co 3.31 -5.68 -2.96; Ti 2.04 4.25 5.48; Si 3.20 -6.48 -0.72; Co 0.16 -3.49 -6.43; Si -3.33 -1.36 -6.44; Ti 3.50 -3.63 5.39; N -0.87 5.99 4.24; Si -4.17 4.45 -4.22; N 2.04 -2.74 6.59; N 2.04 2.54 6.70; N 3.49 -0.11 6.64; Si -1.95 0.84 -7.23; Co -1.08 -1.33 -7.34; N -5.26 3.38 4.27; N 2.05 6.01 4.25; Si 4.62 -4.38 -4.28; Si 2.42 0.84 -7.23; Co -4.20 0.90 -6.37; Co 1.10 6.55 -4.18; Si -3.35 3.06 -6.40; Ti -0.85 0.72 7.80; Ti -3.77 4.25 5.49; N 4.99 -4.49 4.20; Ti -5.28 5.14 3.05; Co -1.11 3.09 -7.27; N -3.80 2.49 6.71; Co 3.27 -1.32 -7.31; Si 5.44 -5.75 -2.01; Ti 0.57 -1.93 7.96; N 4.97 -6.24 1.98; Ti 1.97 0.81 7.95; N -3.77 6.01 4.23; Co 0.17 5.28 -6.36; Ti -0.85 -6.24 5.41; Si -1.95 -3.56 -7.31; Co 5.24 -6.53 0.18; Si -1.16 6.60 -5.07; Ti -2.34 -1.86 7.87; N 0.58 5.15 6.67; Co -3.32 6.55 -4.19; Si 2.40 -3.57 -7.30; N 0.59 -5.38 6.60; Ti 2.04 -6.30 5.47; Co 4.55 -3.51 -6.43; Si 0.24 -0.02 -8.64; Si 1.02 -5.72 -6.46; N 4.96 -2.75 6.61; Ti 0.62 3.42 8.04; N -2.33 5.12 6.72; Ti -3.77 0.69 7.93; N -2.32 -5.34 6.62; Co 1.11 2.15 -8.53; Ti 3.53 -1.85 7.93; Co 1.08 -2.26 -8.55; N -0.88 -1.00 8.84; Ti -2.35 3.32 7.97; Si -1.98 5.24 -7.24; N 0.53 1.72 8.99; Ti -0.81 -4.55 7.92; N 2.02 -0.97 8.91; Ti 2.03 -4.49 7.79; N 3.53 -5.38 6.64; Co -4.21 5.29 -6.38; Co -1.10 -5.66 -7.34; N -2.27 1.47 8.96; Co -3.26 2.18 -8.51; Co -3.24 -2.23 -8.56; Si -4.15 0.01 -8.55; Si 0.24 4.39 -8.53; Co -5.48 3.10 -7.26; Co -2.02 0.00 -9.42; Ti 4.98 -6.25 5.42; N 0.63 -3.64 8.94; Co 2.34 -0.03 -9.47; Si -1.13 2.21 -9.44; Co 3.26 -5.67 -7.32; Si 0.18 -4.35 -8.82; Si -1.07 -2.16 -9.58; N 3.50 1.64 9.11; N -2.26 -3.60 8.94; N -5.22 5.14 6.66; Si -5.54 6.59 -5.05; Ti -0.85 6.05 7.97; Ti -5.25 3.36 7.96; Ti 2.06 6.06 7.82; N -0.91 4.23 9.14; Si 5.42 -5.73 -6.43; Si 3.22 2.27 -9.39; N 3.47 -3.63 8.87; Si 3.16 -2.13 -9.47; N 2.12 4.43 9.00; N 4.95 -1.03 8.94; Ti 5.01 -4.52 7.96; Si -4.18 4.45 -8.62; Co -2.04 4.32 -9.47; Si -1.50 0.90 10.53; N -3.80 4.19 9.08; Co 2.38 4.38 -9.47; Ti -3.77 5.91 8.09; Si 4.61 -4.39 -8.62; Co -2.01 -4.35 -9.60; Co 0.23 0.91 -10.70; Co -0.59 -1.23 10.67; Co 1.10 6.56 -8.55; Si 1.73 -1.30 10.65; N -0.87 -6.25 8.86; Co -0.20 2.82 10.55; Si -6.35 5.25 -7.23; Co 2.20 -4.46 -9.79; N 2.08 -6.13 9.01; Si 3.22 0.85 10.70; Si 1.08 3.01 -10.75; Si -1.54 -3.50 10.55; Co -3.30 6.56 -8.57; Si -3.39 -1.32 -10.74; Co -4.23 0.95 -10.55; Co 4.11 -1.26 10.68; Co 0.80 -3.58 10.93; Si 3.24 -3.44 10.58; Si -1.21 6.64 -9.47; Si -3.36 3.02 -10.73; Co 0.13 5.22 -10.54; Si -1.16 5.03 10.71; Co -4.70 3.01 10.54; N 5.01 -6.21 8.91; Co 4.48 -3.47 -10.61; Si 2.82 5.01 10.57; Co -0.60 -5.99 10.64; Si 1.72 -5.94 10.79; Co -4.18 5.26 -10.86; Co 4.12 -5.98 10.54; Si -5.52 6.59 -9.49; Si 5.36 -5.79 -10.78"}, "notes_on_the_results": {"doubts": ["r²SCAN gives CoSi moments here that are probably that functional's error, and which have moved its values at such interfaces by up to about 30%. So the other methods are the better guide.", "In r²SCAN and RPBE, at the interface, the cell without the guest is magnetic, which may be an artefact."]}, "run_times": ["relaxations with the learned potential PET-MAD, which propose the guest's sites, 3 runs (128 to 249 atoms): 52 to 605 s each on 16 vCPUs (AMD EPYC, Intel Xeon).", "r²SCAN relaxation, 2 runs (128 atoms): 131 to 147 s each on 8 vCPUs (AMD EPYC, Intel Xeon).", "r²SCAN single point, with a search for lower electronic states, in the DFT code, 3 runs (128 to 249 atoms): 32 to 436 s each on one H200.", "r²SCAN single point, with a search for lower electronic states, in the DFT code (128 atoms): 1,159 s on 16 vCPUs (AMD EPYC).", "PBEsol stresses of the perfect crystal, for its lattice, in the DFT code (8 atoms): 11 s on 16 vCPUs (AMD EPYC).", "PBEsol single point, with a search for lower electronic states, in the DFT code (128 atoms): 388 s on 16 vCPUs (Intel Xeon).", "PBEsol single point, with a search for lower electronic states, in the DFT code, 3 runs (128 to 249 atoms): 21 to 63 s each on one H200.", "RPBE stresses of the perfect crystal, for its lattice, in the DFT code (8 atoms): 11 s on 16 vCPUs (AMD EPYC).", "RPBE single point, with a search for lower electronic states, in the DFT code (128 atoms): 301 s on 16 vCPUs (AMD EPYC).", "RPBE single point, with a search for lower electronic states, in the DFT code, 5 runs (128 to 249 atoms): 24 to 195 s each on one H100.", "r²SCAN relaxation (249 atoms): 18 s on one H200.", "r²SCAN relaxation, 15 runs (249 atoms): 238 to 2,249 s each on 16 vCPUs (AMD EPYC, Intel Xeon).", "r²SCAN single point, with a search for lower electronic states, in the DFT code, 8 runs (249 atoms): 1,467 to 4,929 s each on 32 vCPUs (AMD EPYC, Intel Xeon).", "PBEsol single point, with a search for lower electronic states, in the DFT code, 3 runs (249 atoms): 37 to 93 s each on one H100.", "r²SCAN relaxation, 8 runs (249 atoms): 42 to 88 s each on one H100.", "r²SCAN single point, with a search for lower electronic states, in the DFT code, 2 runs (249 atoms): 177 to 179 s each on one H100.", "RPBE single point, with a search for lower electronic states, in the DFT code (249 atoms): 125 s on one H200."]}